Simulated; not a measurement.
{"formula": "CaLa2Cu2Zn2Si4", "space_group": "Immm", "property": "plasma frequency and Fermi velocity", "method": {"name": "r²SCAN", "program": "The DFT code and BoltzTraP2 26.3.1", "known_error": "In our tests on 28 metals, its plasma frequencies missed the measured ones by 13% in the median and were mostly too high, most of all in the magnets Fe and FeSn, at 1.7 and 2.6 times the measured."}, "notes": ["BoltzTraP2 interpolated the bands from 1149 irreducible k-points. The sums over the Fermi surface are at 300 K, without spin–orbit coupling. The plasma frequency is Drude's, unscreened. All electrons are taken to have one mean free path λ, which isn't calculated. Correlations that make electrons heavier are left out."], "structure": {"cell": {"a": 4.169, "b": 4.252, "c": 24.402}, "sites": [["Ca", "2a", 0, 0, 0], ["La", "4j", 0.5, 0, 0.1453], ["Cu", "4j", 0.5, 0, 0.4071], ["Zn", "4i", 0, 0, 0.25], ["Si", "4i", 0, 0, 0.4514], ["Si", "4j", 0.5, 0, 0.3097]], "relaxed_in": "r²SCAN", "starting_structure": "a calculated one from the Open Quantum Materials Database"}, "values": {"plasma_frequency_eV": 2.69, "rms_fermi_velocity_1e5_m_per_s": 4.06, "resistivity_times_mean_free_path_1e-16_ohm_m2": 29.9, "lowest_plasma_frequency_eV": 1.39, "highest_plasma_frequency_eV": 3.48, "resistivity_times_mean_free_path_along_best_axis_1e-16_ohm_m2": 20.1, "resistivity_times_mean_free_path_along_worst_axis_1e-16_ohm_m2": 111}, "ground_state": {"method": "r²SCAN", "program": "dft", "energy_above_hull_meV_per_atom": 47, "magnetic_order": "none"}, "notes_on_the_results": {"notes": ["The plasma frequency is 3.48 eV along a, 2.77 along b and 1.39 along c, with a root mean square of 2.69. On their own k-mesh, these sums have 0.33 states per eV and atom at the Fermi level.", "The resistivity times λ is 20.1 × 10⁻¹⁶ Ω m² along a, 24.0 along b and 111 along c, with a harmonic mean of 29.9."]}, "run_times": {"this_property": ["r²SCAN single point with band energies, 7 runs (11 atoms, 200 k-points): from 11 s (bands at 82 k-points) to 30 s (bands at 1,149 k-points) on 16 vCPUs (AMD EPYC), summing to 2.4 min.", "BoltzTraP2, band interpolation and Boltzmann transport, 4 runs (11 atoms, 5 bands): from 3 s (82 irreducible k-points) to 7 s (1,149 irreducible k-points) on 4 vCPUs (AMD EPYC), summing to 17 s.", "Together these used 39 vCPU-minutes."]}}